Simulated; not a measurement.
{"formula": "Ca3In2As4", "space_group": "Pnnm", "property": "point defect", "of": {"defect": "In on Ca's site", "site": ["Ca", "2a", 0, 0, 0]}, "method": {"name": "HSE06 supercell at one k-point, with the atoms held where r²SCAN+rVV10 left them after a search in PBEsol, and corrected for its size", "program": "VASP 6.6.1, with our DFT code for the band gap and the permittivities, and pydefect 0.10.1 for the correction"}, "notes": ["Charges from +1 to −1 were calculated, in a supercell of 72 atoms whose images lie 10.9 Å apart. There, at one mean-value k-point, away from Γ, VASP relaxed eleven defect structures with PBEsol, and then, with r²SCAN+rVV10, the best at each charge that the defect held. A relaxation stops, often at its first step in the second functional, once it is predicted to gain under 4 meV more in the first or 8 meV in the second, and that gain is counted. One that runs out of steps may have up to 50 meV left. The size correction (after Kumagai and Oba) uses a static permittivity of 16 to 24 by axis. Of two sites it is on the one that is lowest at a charge of +1, by 0.19 eV in PBEsol. Its other charges were started only there, and on another site its levels may differ.", "Only the nearest neighbours are listed, so longer bonds may be left out."], "caution": "Some of these results are doubtful; see the notes after them.", "structure": {"cell": {"a": 6.606, "b": 16.095, "c": 4.314}, "sites": [["Ca", "2a", 0, 0, 0], ["Ca", "4g", 0.2779, 0.1954, 0], ["In", "4g", 0.14, 0.4117, 0], ["As", "4g", 0.2289, 0.827, 0], ["As", "4g", 0.2576, 0.5708, 0]], "relaxed_in": "r²SCAN+rVV10", "starting_structure": "a calculated one from the Materials Project"}, "values": {"host_band_gap_eV": 0.88}, "ground_state": {"method": "r²SCAN+rVV10", "program": "our DFT code", "energy_above_hull_meV_per_atom": 0, "magnetic_order": "none"}, "notes_on_the_results": {"notes": ["VASP then ran HSE06 on four of the defect's structures and on the perfect cell, with the atoms held. Those are the states that were stable in r²SCAN or might become so, and the hybrid hasn't tested any other charge. The valence-band top is the perfect cell's highest level, moved by r²SCAN's step from its k-point to the true top, and the gap of 0.9 eV is HSE06's by our DFT code.", "As the Fermi level rises through the gap, the defect's charge seems to go from +1 to 0, then −1. (+1/0) isn't settled: at a charge of 0, the study in r²SCAN, with self-interaction taken out, traps its electron, and the hybrid binds it less than that study does, and by under 0.6 eV if at all, on a structure from that study. Whatever that state's energy, the charges +1 and −1 cross 0.74 eV above the valence-band top and 0.14 eV below the conduction-band bottom, so the donor level is at least that deep. (0/−1) isn't settled: at a charge of 0, the study in r²SCAN, with self-interaction taken out, traps its electron, and the hybrid binds it less than that study does, and by under 0.6 eV if at all, on a structure from that study. The charge of −1 may not be stable at all, since the state at a charge of 0 may lie lower.", "Counting from the valence-band top, the study from r²SCAN+rVV10's energies, in the same gap, has (+1/0) at 0.47 eV; (0/−1) unsettled at 0.81 eV. That study's energy at a charge of 0 isn't plain r²SCAN's, whose self-interaction tends to spread a carrier. The trapped electron's energy is taken from its orbital, as calculated in the same structure without that carrier. Not all of that study's levels are settled.", "At a charge of +1, it has 6 As at 2.82 to 3.16 Å and 4 In at 3.56 Å, where Ca had 6 As at 2.92 to 3.17 Å and 4 In at 3.51 Å. At a charge of −1, it has 6 As at 2.95 to 3.24 Å, 2 Ca at 3.48 Å and 4 In at 3.53 Å, where Ca had 6 As at 2.92 to 3.17 Å, 4 In at 3.51 Å and 2 Ca at 3.64 Å.", "With self-interaction taken out, the study in r²SCAN traps an electron 0.41 eV from the conduction-band bottom, at a charge of 0. Methods can differ by half an eV or more on such a carrier, even on one structure.", "These further numbers aren't settled. A state at a charge of 0 isn't counted, since a carrier is bound less than in r²SCAN with its self-interaction taken out. If it is counted, then by HSE06's own states, at +1, 0 and −1, (+1/0) lies 0.24 eV below the conduction-band bottom, and (0/−1) lies 0.04 eV below the conduction-band bottom.", "The study in r²SCAN has these doubts, which the hybrid hasn't tested. A separate search, for the crystal's doping limits, found this defect lower, with a formation energy at the valence-band top of 1.59 eV at a charge of −1, though perhaps on another site. So a stable charge or a level may be missing or wrong here.", "The remaining notes are on the crystal's structure and ground state.", "Learned potentials relaxed some other structures of this formula and put them higher, and DFT didn't calculate them, so one may still be lower.", "At its size, the gap in r²SCAN+rVV10 is typically 20 to 40% too narrow, by our tests, and can be under half the real one."], "on_the_method": {"known_error": "This sort of defect wasn't checked systematically, but donors' levels deeper than 0.1 eV were 0.3 eV from measured ones on average, and anion vacancies' 0.5 eV."}}, "run_times": {"this_property": ["Our DFT code, r²SCAN single point, 2 runs (18 atoms): 15 s (24 k-points) and 22 s (84 k-points) on 4 vCPUs (AMD EPYC).", "Our DFT code, r²SCAN single point with band energies (18 atoms, 48 k-points, bands at 90 k-points): 24 s on 16 vCPUs (AMD EPYC).", "Our DFT code, r²SCAN single point with band energies (18 atoms, 48 k-points, bands at 4 k-points): 20 s on 4 vCPUs (AMD EPYC).", "Our DFT code, HSE06 single point with band energies (18 atoms, 32 k-points, bands at 1 k-point): 1.9 min on 32 vCPUs (Intel Xeon).", "Our DFT code, r²SCAN single point with band energies (18 atoms, 64 k-points, bands at 4 k-points): 21 s on 4 vCPUs (AMD EPYC).", "Our DFT code, r²SCAN DFPT Γ-point phonons, permittivity and Born charges with their ground state (18 atoms, 84 k-points, further k-points of its own for the field's response): 8.8 min on 16 vCPUs (Intel Xeon).", "pydefect, finite-size charge corrections, 19 runs: 2 to 3 s each on 4 vCPUs, summing to 51 s.", "Its runs, timed or not, include those on the perfect crystal, and the semilocal search for the defect's structures."]}}